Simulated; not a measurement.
{"formula": "Sr3La4O9", "space_group": "R3", "property": "infrared spectrum", "method": {"name": "r²SCAN, from the harmonic vibrations at Γ and the Born charges", "program": "dft", "known_error": "In our tests of r²SCAN on 200 measured infrared and Raman lines of 41 crystals, half of the frequencies were within 1.6% and nine in ten within 7%, soft ones worst, but no intensity was compared with a measurement."}, "notes": ["By symmetry, the optical modes are 15A + 15E, seen in both Raman and infrared spectra.", "Only a few kinds of bond are examined in naming a mode's motion, so it may also stretch others.", "The lines are at their harmonic, transverse frequencies. Stability away from Γ wasn't calculated. Intensities are areas, averaged over directions and for a mole of the formula as it's written. A relative one has the largest as 100. Brackets give the direction of the field that is absorbed. Only the main shares of the kinetic energy are given.", "The remaining notes are on the crystal's structure and ground state.", "The gap in r²SCAN is typically 20 to 30% too narrow, by our tests."], "values": {"infrared_active_lines": 30, "strongest_line_cm-1": 285, "its_intensity_km_per_mol": 3876, "total_intensity_km_per_mol": 13709, "highest_polar_longitudinal_frequency_cm-1": 598, "lines": [{"frequency_cm-1": 40, "symmetry": "E (⊥ c)", "relative_intensity": 11, "raman_active": true, "kinetic_energy": "O 57%, La 24%, Sr 19%"}, {"frequency_cm-1": 71, "symmetry": "A (∥ c)", "relative_intensity": 0, "raman_active": true, "kinetic_energy": "Sr 60%, La 36%"}, {"frequency_cm-1": 73, "symmetry": "E (⊥ c)", "relative_intensity": 0, "raman_active": true, "kinetic_energy": "O 39%, Sr 35%, La 26%", "motion": "stretches Sr–O"}, {"frequency_cm-1": 91, "symmetry": "A (∥ c)", "relative_intensity": 3, "raman_active": true, "kinetic_energy": "Sr 78%, La 15%"}, {"frequency_cm-1": 101, "symmetry": "E (⊥ c)", "relative_intensity": 15, "raman_active": true, "kinetic_energy": "O 42%, La 35%, Sr 23%"}, {"frequency_cm-1": 112, "symmetry": "E (⊥ c)", "relative_intensity": 6, "raman_active": true, "kinetic_energy": "La 54%, O 26%, Sr 20%", "motion": "stretches Sr–O"}, {"frequency_cm-1": 117, "symmetry": "A (∥ c)", "relative_intensity": 6, "raman_active": true, "kinetic_energy": "La 60%, Sr 28%"}, {"frequency_cm-1": 124, "symmetry": "A (∥ c)", "relative_intensity": 3, "raman_active": true, "kinetic_energy": "Sr 69%, La 26%"}, {"frequency_cm-1": 154, "symmetry": "E (⊥ c)", "relative_intensity": 1, "raman_active": true, "kinetic_energy": "La 50%, Sr 43%"}, {"frequency_cm-1": 167, "symmetry": "A (∥ c)", "relative_intensity": 49, "raman_active": true, "kinetic_energy": "O 63%, La 35%"}, {"frequency_cm-1": 170, "symmetry": "E (⊥ c)", "relative_intensity": 1, "raman_active": true, "kinetic_energy": "La 53%, Sr 43%"}, {"frequency_cm-1": 177, "symmetry": "A (∥ c)", "relative_intensity": 0, "raman_active": true, "kinetic_energy": "La 82%"}, {"frequency_cm-1": 185, "symmetry": "E (⊥ c)", "relative_intensity": 0, "raman_active": true, "kinetic_energy": "La 49%, Sr 28%, O 23%"}, {"frequency_cm-1": 190, "symmetry": "A (∥ c)", "relative_intensity": 7, "raman_active": true, "kinetic_energy": "La 66%, O 18%, Sr 16%"}, {"frequency_cm-1": 190, "symmetry": "E (⊥ c)", "relative_intensity": 1, "raman_active": true, "kinetic_energy": "Sr 48%, O 29%, La 23%"}, {"frequency_cm-1": 225, "symmetry": "E (⊥ c)", "relative_intensity": 12, "raman_active": true, "kinetic_energy": "O 80%"}, {"frequency_cm-1": 227, "symmetry": "A (∥ c)", "relative_intensity": 0, "raman_active": true, "kinetic_energy": "O 95%", "motion": "stretches Sr–O"}, {"frequency_cm-1": 256, "symmetry": "A (∥ c)", "relative_intensity": 5, "raman_active": true, "kinetic_energy": "O 93%"}, {"frequency_cm-1": 285, "symmetry": "E (⊥ c)", "relative_intensity": 100, "raman_active": true, "kinetic_energy": "O 92%", "motion": "stretches La–O and Sr–O"}, {"frequency_cm-1": 305, "symmetry": "E (⊥ c)", "relative_intensity": 28, "raman_active": true, "kinetic_energy": "O 95%", "motion": "stretches Sr–O and La–O"}, {"frequency_cm-1": 321, "symmetry": "A (∥ c)", "relative_intensity": 0, "raman_active": true, "kinetic_energy": "O 97%", "motion": "stretches Sr–O"}, {"frequency_cm-1": 327, "symmetry": "E (⊥ c)", "relative_intensity": 11, "raman_active": true, "kinetic_energy": "O 98%", "motion": "stretches Sr–O"}, {"frequency_cm-1": 344, "symmetry": "E (⊥ c)", "relative_intensity": 20, "raman_active": true, "kinetic_energy": "O 97%", "motion": "stretches La–O"}, {"frequency_cm-1": 357, "symmetry": "A (∥ c)", "relative_intensity": 2, "raman_active": true, "kinetic_energy": "O 98%", "motion": "stretches Sr–O"}, {"frequency_cm-1": 369, "symmetry": "A (∥ c)", "relative_intensity": 6, "raman_active": true, "kinetic_energy": "O 93%", "motion": "stretches Sr–O"}, {"frequency_cm-1": 376, "symmetry": "E (⊥ c)", "relative_intensity": 31, "raman_active": true, "kinetic_energy": "O 98%", "motion": "stretches La–O"}, {"frequency_cm-1": 387, "symmetry": "E (⊥ c)", "relative_intensity": 0, "raman_active": true, "kinetic_energy": "O 99%", "motion": "stretches La–O"}, {"frequency_cm-1": 456, "symmetry": "A (∥ c)", "relative_intensity": 30, "raman_active": true, "kinetic_energy": "O 98%", "motion": "stretches La–O"}, {"frequency_cm-1": 549, "symmetry": "A (∥ c)", "relative_intensity": 0, "raman_active": true, "kinetic_energy": "O 97%", "motion": "stretches La–O"}, {"frequency_cm-1": 598, "symmetry": "A (∥ c)", "relative_intensity": 0, "raman_active": true, "kinetic_energy": "O 98%", "motion": "stretches La–O"}]}, "structure": {"cell": {"a": 6.197, "c": 26.864}, "sites": [["Sr", "3a", 0, 0, 0], ["Sr", "3a", 0, 0, 0.1804], ["Sr", "3a", 0, 0, 0.5676], ["La", "3a", 0, 0, 0.3085], ["La", "3a", 0, 0, 0.4365], ["La", "3a", 0, 0, 0.7412], ["La", "3a", 0, 0, 0.8727], ["O", "9b", 0.0002, 0.6186, 0.1522], ["O", "9b", 0.0206, 0.6443, 0.0376], ["O", "9b", 0.0496, 0.3376, 0.9239]], "relaxed_in": "r²SCAN", "starting_structure": "a calculated one from the Alexandria database"}, "ground_state": {"method": "r²SCAN", "program": "dft", "energy_above_hull_meV_per_atom": 113, "magnetic_order": "none"}, "notes_on_the_results": {"notes": ["The Born charges, as means over directions and each element's atoms, are 2.41 for Sr, 3.95 for La and −2.56 for O. A line's dipole needn't follow from the mean Born charges, since their principal values run from 3.27 to 4.72 for La and from −3.70 to −1.74 for O.", "The remaining notes are on the crystal's structure and ground state.", "Another structure of this formula, one from the Materials Project in space group Cc, lies 74 meV per atom below the crystal."]}, "run_times": {"this_property": ["r²SCAN DFPT Γ-point phonons, permittivity and Born charges with their ground state (16 atoms, 32 k-points, further k-points of its own for the field's response): 62 s on 16 vCPUs (Intel Xeon)."]}}